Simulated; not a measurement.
{"formula": "MnPd7Ge2", "space_group": "I4/mmm", "property": "magnetic moments under pressure", "method": {"name": "r²SCAN, from cells of slightly less and more volume with the shape and atoms relaxed, at 0 K", "program": "dft", "known_error": "In our tests of r²SCAN on three strongly magnetic metals, the net moment's fall with pressure was within 12% of the measured one in two of them, but three times too small in YFe₂, and in 29 crystals whose d ln m/d ln V was 1 or more, another meta-GGA found no magnetic order in half, and typically differed by a factor of two in the rest."}, "notes": ["The remaining notes are on the crystal's structure and ground state.", "r²SCAN can give a metal moments that are too large, or that the real one lacks, and can choose the wrong order."], "values": {"log_moment_slope_with_log_volume": 0.19, "hydrostatic_bulk_modulus_GPa": 156}, "structure": {"cell": {"a": 4.004, "c": 19.688}, "sites": [["Mn", "2a", 0, 0, 0], ["Pd", "2b", 0, 0, 0.5], ["Pd", "4d", 0, 0.5, 0.25], ["Pd", "8g", 0, 0.5, 0.0986], ["Ge", "4e", 0, 0, 0.3282]], "relaxed_in": "r²SCAN", "starting_structure": "a calculated one from the Alexandria database"}, "ground_state": {"method": "r²SCAN", "program": "dft", "energy_above_hull_meV_per_atom": 15, "magnetic_order": "antiferromagnetic"}, "notes_on_the_results": {"notes": ["With 2% less and more volume (steps of 0.02 in ln V), and the shape and atoms relaxed, in the same magnetic order, the pressure changes by +3.29 and −2.97 GPa, which is a bulk modulus of 156 GPa. Each 1% of volume changes a by 0.33% and c by 0.34%.", "The integral of the spin density's size, which is 0.51 μB per atom, changes by −0.39% when squeezed and by +0.36% when stretched, so d ln m/d ln V is 0.19."]}, "run_times": {"this_property": ["r²SCAN relaxation in a fixed cell, 5 runs (20 atoms, 288 k-points, spin-polarised): from 41 s (1 step) to 49 s (3 steps) on 16 vCPUs (AMD EPYC), summing to 3.7 min."]}}